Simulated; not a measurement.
{"formula": "LiAgF4", "space_group": "C2/m", "property": "band gap", "method": {"name": "HSE06, without phonons or spin–orbit coupling, but for the values that name the coupling", "program": "dft", "known_error": "In our one test on a compound with trivalent Cu, Ag or Au, the mixed-valent AgO, HSE06's gap was a few tenths of an eV narrower than the measured one, though it often overstates other metals' gaps between d levels."}, "notes": ["If this gap lies between the filled and the empty d levels of Ag, excitations within that shell can absorb light far below it.", "HSE06's band edges were sought on its k-mesh, at points where the ground state's bands lie at or near their edges, and where its own levels pointed to a narrower gap. So a place that symmetry doesn't fix is usually taken from those bands, and is only rough.", "Coordinates of k are in the reciprocal axes of the conventional cell."], "caution": "The crystal's structure or ground state is in some doubt; see the notes after the results.", "structure": {"cell": {"a": 6.662, "b": 6.342, "c": 3.511, "beta": 98.22}, "sites": [["Li", "2a", 0, 0, 0], ["Ag", "2d", 0, 0.5, 0.5], ["F", "4h", 0, 0.196, 0.5], ["F", "4i", 0.2916, 0, 0.058]], "relaxed_in": "r²SCAN", "starting_structure": "a calculated one from the Materials Project"}, "values": {"band_gap_eV": 2.91, "gap_type": "indirect", "valence_top_at": "zone-boundary point k = (0.5, 0.5, 0)", "conduction_bottom_at": "zone-boundary point k = (0, 0, 0.5)", "least_direct_gap_eV": 3.21, "least_direct_gap_at": "near k = (0.67, 0, 0.11)", "band_gap_with_spin_orbit_eV": 2.91}, "ground_state": {"method": "r²SCAN", "program": "dft", "energy_above_hull_meV_per_atom": 10, "band_gap_eV": 1.32, "magnetic_order": "none"}, "notes_on_the_results": {"notes": ["Spin–orbit coupling doesn't change the gap in r²SCAN on this structure, and so is taken not to change HSE06's.", "In hindsight, the test on AgO probably shows no error of HSE06's.", "The remaining notes are on the crystal's structure and ground state.", "The crystal lies 10 meV per atom above another structure of this formula, one built by analogy with a form of LiAuF₄, in space group C2/c."]}, "run_times": {"this_property": ["HSE06 single point with band energies (6 atoms, 196 k-points, bands at 7 k-points): 10 s on 16 vCPUs (Intel Xeon).", "r²SCAN+SOC single point with band energies (6 atoms, 144 k-points, with a search for the band edges over many further k-points): 6 s on 16 vCPUs (Intel Xeon).", "Together these used 4.3 vCPU-minutes.", "Of these, the runs added for a study of the band edges with spin–orbit coupling (methods run: r²SCAN+SOC) used 96 vCPU-seconds.", "A calculation may also rest on runs that weren't added for it."]}}